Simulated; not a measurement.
{"material": "amorphous SiO₂/largely crystalline HfO₂ with an oxide layer of 75% Ac and 25% Gd", "family": "dipole layers between amorphous silica and largely crystalline hafnia", "design": {"dopant": "Gd", "codopant": "Ac", "share": 75}, "added_cations_1e14_per_cm2": {"Ac": 5.44, "Gd": 1.81}, "method": "Learned potentials made this structure. NEP89 quenched the two films, and PET-MAD relaxed them, and then, with every mass set to 25 u, melted the middle of the stack at 5000 K, held it at 3200 K for 4.5 ps, cooled it to 1400 K in 9 ps and then to 100 K, and relaxed it. r²SCAN in VASP at 420 eV (PAW, Γ point, dipole correction) then relaxed it for up to 12 steps, towards 0.12 eV/Å. Atoms tagged 0 stayed where the potentials put them, and those tagged 2 moved as one body. A threshold shift is the vacuum step of a blank, which is the same stack with a layer of HfO₂, less this stack's. The learned potential is poor for open 4f shells, so it melted Y in place of Gd, and only the DFT relaxation tells the two apart. There Gd is trivalent, with its 4f electrons held in the core, so their levels are left out of the gap. Our DFT code has no PAW file of Eu, Gd or Yb with 4f in the core, so VASP calculated these cells. The undoped ones are our DFT code's.", "check_against_measurements": "This method missed its check: for six elements, differences between mean shifts were 0.32 V off, where 0.25 was allowed and predicting no change gives 0.44. That supports a large change's direction, and not its size. The other quantities are unchecked. No measured shift was compared for Ac. Measured with Gd alone, in other stacks: about −0.35 V from a cap of unknown dose, though +0.11 V without the gate's silicon overlayer (Caraveo-Frescas et al., Applied Physics Letters, 2012).", "limits": "There is no silicon channel, gate metal or fixed charge, and the layer was put at the interface by hand. The potentials have no explicit long-range electrostatics. PET-MAD's energies favour large dipoles more than r²SCAN's do, so it probably exaggerates differences between layers. The slab's free faces can set its gap. The melt's height is fixed by an assumed volume for each oxide, which the added thickness mostly repeats.", "note": "This is one small glass. Its step scatters from glass to glass by 0.6 to 1.2 V, depending on the layer, so only the mean of many is a prediction. A state's shares are of its weight inside VASP's PAW spheres, and another division would give other shares.", "zero_of_the_shifts": "The blank only adds HfO₂ to HfO₂, which should shift nothing, yet its vacuum step lies 0.26 ± 0.05 V from that of the stack with no layer, for an unknown cause. So the zero of these shifts is unsure by about that much, and those from the blank were mostly more negative than the measured ones.", "threshold_shift_of_all_cells_V": {"mean": -0.62, "standard_error": 0.065, "cells": 128, "mean_from_the_stack_with_no_layer": -0.355}, "r2SCAN": {"vacuum_step_hafnia_less_silica_eV": -1.688, "slab_gap_eV": 3.869, "highest_filled_state_shares": {"Si": 0.0, "O": 0.79, "Hf": 0.01, "Ac": 0.2, "Gd": 0.01}, "lowest_empty_state_shares": {"Si": 0.0, "O": 0.15, "Hf": 0.85, "Ac": 0.0, "Gd": 0.0}, "threshold_shift_V": -0.714, "largest_force_left_eV_per_angstrom": 0.109, "dopants": {"Ac": {"effective_coordination_number": 5.32, "oxygen_bond_angstrom": 2.509, "share_of_its_oxygens_on_Si": 0.58, "share_of_its_oxygens_on_Hf": 0.46}, "Gd": {"effective_coordination_number": 5.49, "oxygen_bond_angstrom": 2.279, "share_of_its_oxygens_on_Si": 0.8, "share_of_its_oxygens_on_Hf": 0.2}}, "Si_O_Si_bridges": 39, "oxygens_on_one_Si": 18, "O_O_bonds": 0}, "structure_from_the_learned_potentials": {"cell_angstrom": [10.5, 10.5, 30.0], "elements": "Si O O O O O Si Si Si O O Si O O O O Si O Si O O Si Si O O O Si O O Si O O Si Si O Si O Si O O Si Si Si O O O O O Si O O O O O O O O O Si O O O Si O Si O Si O O O Si O Hf Hf Hf O O O O O O O O O O O O Hf Hf Hf O O Hf Hf Hf O Hf Hf O Hf Hf O O O O O Hf O O O Hf Hf O Hf O O O Hf O Hf O O O O O O O O Hf O O O O O O Hf Hf Hf O Hf O O O O O Ac Ac O O Ac O Ac O O Ac O Gd Gd O Ac O O O O", "tags": "11100010111010010101100000010100011110001100100101010010101101101001010122221122211221111112112221212121112211112111221221111222221221212221112211111111111111111111", "positions_angstrom": [[0.306, 4.807, 10.624], [9.281, 5.145, 9.993], [4.696, 0.557, 10.222], [1.648, 9.165, 5.808], [3.771, 7.743, 5.43], [7.476, 1.032, 6.071], [9.944, 1.761, 14.743], [8.667, 5.42, 8.484], [5.078, 2.842, 13.006], [8.931, 1.561, 13.498], [5.329, 4.427, 13.5], [5.131, 8.196, 6.217], [0.974, 7.311, 18.923], [7.151, 5.95, 8.364], [3.136, 3.356, 7.374], [3.54, 2.443, 13.249], [9.757, 3.975, 6.462], [0.012, 3.455, 11.455], [4.71, 3.02, 7.346], [4.243, 9.063, 12.193], [1.447, 4.489, 9.483], [0.182, 9.459, 6.424], [2.316, 7.725, 6.127], [6.136, 0.165, 8.093], [9.752, 8.157, 6.087], [8.655, 4.036, 7.651], [6.038, 0.501, 6.534], [3.65, 9.65, 14.544], [9.465, 2.635, 5.657], [1.677, 6.335, 13.027], [4.958, 1.707, 6.408], [1.26, 6.576, 5.707], [10.224, 6.617, 6.272], [4.782, 7.981, 11.102], [1.089, 6.026, 14.526], [4.515, 2.179, 10.261], [2.712, 4.532, 20.664], [5.891, 5.716, 7.376], [1.317, 1.88, 8.675], [0.708, 3.971, 7.179], [6.049, 10.302, 9.689], [4.618, 5.894, 13.22], [0.189, 0.71, 8.834], [9.818, 6.382, 7.843], [2.03, 0.066, 12.856], [0.458, 9.828, 8.0], [9.933, 0.17, 5.708], [3.023, 2.582, 10.521], [9.016, 1.282, 6.425], [0.754, 5.938, 11.736], [6.062, 6.858, 6.202], [10.412, 0.754, 10.429], [9.345, 1.273, 8.045], [4.539, 5.926, 8.267], [3.574, 7.553, 10.117], [2.402, 7.455, 7.737], [9.273, 2.576, 16.068], [9.585, 5.311, 5.534], [2.897, 9.272, 13.139], [3.077, 5.529, 12.838], [4.741, 8.423, 7.788], [5.31, 6.707, 11.968], [8.305, 3.2, 17.226], [5.104, 2.772, 8.89], [1.12, 6.556, 16.095], [5.697, 9.625, 5.711], [1.774, 3.389, 8.244], [10.408, 0.294, 15.325], [5.662, 4.224, 6.776], [4.694, 6.673, 14.614], [3.788, 7.325, 8.544], [7.272, 0.329, 10.576], [4.396, 4.444, 24.13], [7.896, 9.696, 24.148], [6.146, 1.779, 23.033], [7.896, 0.664, 22.756], [4.297, 7.367, 18.972], [6.102, 7.307, 20.875], [6.147, 8.402, 24.517], [4.397, 3.191, 22.545], [7.9, 8.446, 22.563], [9.545, 4.513, 20.49], [6.761, 3.183, 16.785], [6.144, 5.591, 24.563], [6.142, 0.345, 24.569], [4.121, 9.924, 18.565], [6.175, 2.124, 20.875], [2.612, 5.966, 19.226], [4.493, 8.846, 20.359], [6.003, 6.187, 19.064], [6.391, 9.678, 19.923], [4.396, 0.663, 22.748], [9.822, 5.954, 19.011], [0.923, 3.404, 20.436], [4.395, 9.698, 24.145], [0.895, 0.665, 22.749], [0.896, 4.445, 24.135], [7.898, 3.263, 20.479], [4.398, 8.443, 22.561], [0.547, 9.764, 16.846], [7.894, 4.444, 24.133], [2.598, 7.264, 20.892], [2.646, 0.348, 24.566], [9.136, 9.951, 17.673], [8.254, 2.127, 18.589], [6.381, 4.554, 20.182], [2.647, 7.034, 23.042], [9.642, 3.152, 24.508], [9.579, 1.978, 20.909], [0.889, 9.969, 18.922], [4.448, 3.362, 20.38], [0.944, 8.584, 20.488], [9.649, 8.404, 24.519], [7.9, 8.488, 20.492], [0.982, 4.757, 18.885], [4.158, 2.118, 18.868], [7.896, 5.919, 22.75], [9.645, 1.782, 23.037], [4.364, 4.834, 18.722], [9.647, 7.035, 23.043], [2.648, 5.592, 24.563], [2.701, 9.834, 20.652], [9.49, 9.76, 20.582], [9.73, 7.223, 20.845], [2.619, 2.033, 20.875], [2.647, 3.152, 24.501], [0.891, 3.192, 22.551], [9.647, 0.347, 24.57], [2.646, 1.781, 23.031], [7.895, 3.192, 22.548], [6.029, 6.45, 17.069], [9.646, 5.592, 24.563], [0.897, 5.917, 22.749], [10.166, 6.432, 16.811], [0.896, 8.442, 22.561], [9.72, 0.716, 19.249], [0.896, 9.699, 24.144], [6.146, 7.034, 23.041], [6.145, 3.15, 24.502], [2.618, 0.756, 19.137], [0.854, 2.394, 14.23], [6.104, 9.53, 16.143], [4.397, 5.917, 22.744], [2.646, 8.404, 24.515], [8.628, 4.581, 17.971], [4.061, 8.215, 16.507], [6.372, 10.016, 13.686], [7.946, 7.124, 18.935], [1.419, 8.184, 16.014], [7.969, 7.822, 16.292], [2.028, 7.922, 13.016], [5.908, 0.91, 17.681], [0.82, 1.972, 18.976], [5.519, 2.817, 11.408], [8.417, 2.176, 11.287], [2.472, 6.007, 16.886], [2.675, 1.238, 14.97], [1.564, 1.949, 11.906], [4.292, 2.07, 16.096], [4.718, 4.339, 16.205], [2.167, 0.388, 16.983], [5.908, 8.726, 10.216], [7.901, 8.512, 14.196], [6.138, 1.893, 13.719]]}, "structure_after_r2SCAN": {"cell_angstrom": [10.5, 10.5, 30.0], "elements": "Si O O O O O Si Si Si O O Si O O O O Si O Si O O Si Si O O O Si O O Si O O Si Si O Si O Si O O Si Si Si O O O O O Si O O O O O O O O O Si O O O Si O Si O Si O O O Si O Hf Hf Hf O O O O O O O O O O O O Hf Hf Hf O O Hf Hf Hf O Hf Hf O Hf Hf O O O O O Hf O O O Hf Hf O Hf O O O Hf O Hf O O O O O O O O Hf O O O O O O Hf Hf Hf O Hf O O O O O Ac Ac O O Ac O Ac O O Ac O Gd Gd O Ac O O O O", "tags": "11100010111010010101100000010100011110001100100101010010101101101001010122221122211221111112112221212121112211112111221221111222221221212221112211111111111111111111", "positions_angstrom": [[0.318, 4.727, 10.611], [9.31, 5.134, 9.979], [4.722, 0.466, 10.183], [1.648, 9.165, 5.808], [3.771, 7.743, 5.43], [7.476, 1.032, 6.071], [10.273, 1.422, 14.654], [8.667, 5.42, 8.484], [5.364, 2.681, 12.895], [9.218, 1.089, 13.483], [5.622, 4.275, 13.342], [5.131, 8.196, 6.217], [1.294, 6.768, 18.793], [7.151, 5.95, 8.364], [3.136, 3.356, 7.374], [3.893, 2.271, 13.351], [9.757, 3.975, 6.462], [0.01, 3.367, 11.413], [4.71, 3.02, 7.346], [4.561, 8.862, 12.211], [1.478, 4.455, 9.479], [0.182, 9.459, 6.424], [2.316, 7.725, 6.127], [6.136, 0.165, 8.093], [9.752, 8.157, 6.087], [8.655, 4.036, 7.651], [6.038, 0.501, 6.534], [3.773, 9.364, 14.526], [9.465, 2.635, 5.657], [1.905, 6.126, 12.902], [4.958, 1.707, 6.408], [1.26, 6.576, 5.707], [10.224, 6.617, 6.272], [4.972, 7.841, 11.018], [1.379, 5.689, 14.394], [4.538, 2.09, 10.227], [3.04, 3.962, 20.488], [5.891, 5.716, 7.376], [1.317, 1.88, 8.675], [0.708, 3.971, 7.179], [6.103, 10.237, 9.671], [4.831, 5.691, 13.024], [0.189, 0.71, 8.834], [9.818, 6.382, 7.843], [2.346, -0.134, 12.685], [0.458, 9.828, 8.0], [9.933, 0.17, 5.708], [3.064, 2.495, 10.571], [9.016, 1.282, 6.425], [0.85, 5.825, 11.703], [6.062, 6.858, 6.202], [10.445, 0.67, 10.421], [9.345, 1.273, 8.045], [4.539, 5.926, 8.267], [3.646, 7.549, 10.124], [2.402, 7.455, 7.737], [9.612, 2.186, 15.984], [9.585, 5.311, 5.534], [3.148, 9.049, 13.06], [3.296, 5.325, 12.596], [4.741, 8.423, 7.788], [5.521, 6.501, 11.762], [8.594, 2.737, 17.119], [5.104, 2.772, 8.89], [1.422, 6.093, 15.992], [5.697, 9.625, 5.711], [1.774, 3.389, 8.244], [10.965, 0.036, 15.223], [5.662, 4.224, 6.776], [4.872, 6.458, 14.423], [3.788, 7.325, 8.544], [7.318, 0.251, 10.573], [4.707, 3.87, 23.955], [8.208, 9.123, 23.973], [6.457, 1.206, 22.858], [8.207, 0.091, 22.581], [4.628, 6.835, 18.815], [6.426, 6.72, 20.719], [6.459, 7.829, 24.343], [4.708, 2.618, 22.37], [8.211, 7.872, 22.388], [9.879, 3.95, 20.346], [7.07, 2.723, 16.64], [6.455, 5.018, 24.388], [6.454, -0.228, 24.394], [4.478, 9.418, 18.508], [6.499, 1.591, 20.722], [2.938, 5.419, 19.059], [4.816, 8.282, 20.215], [6.325, 5.645, 18.867], [6.705, 9.119, 19.857], [4.707, 0.09, 22.573], [10.141, 5.424, 18.867], [1.251, 2.858, 20.273], [4.707, 9.125, 23.97], [1.207, 0.092, 22.574], [1.207, 3.872, 23.961], [8.227, 2.74, 20.319], [4.71, 7.87, 22.387], [0.914, 9.37, 16.712], [8.206, 3.87, 23.959], [2.91, 6.683, 20.741], [2.957, -0.225, 24.391], [9.5, 9.536, 17.459], [8.58, 1.634, 18.452], [6.702, 4.003, 20.002], [2.959, 6.46, 22.868], [9.954, 2.578, 24.334], [9.872, 1.409, 20.765], [1.202, 9.446, 18.801], [4.794, 2.851, 20.218], [1.26, 8.036, 20.326], [9.96, 7.831, 24.344], [8.205, 7.924, 20.335], [1.295, 4.228, 18.756], [4.426, 1.607, 18.773], [8.208, 5.346, 22.575], [9.956, 1.209, 22.862], [4.692, 4.314, 18.577], [9.959, 6.462, 22.869], [2.959, 5.019, 24.388], [3.004, 9.243, 20.527], [9.79, 9.182, 20.382], [10.035, 6.654, 20.703], [2.887, 1.46, 20.755], [2.958, 2.579, 24.326], [1.203, 2.618, 22.377], [9.958, -0.226, 24.395], [2.957, 1.208, 22.857], [8.207, 2.619, 22.373], [6.334, 5.925, 16.897], [9.957, 5.019, 24.389], [1.209, 5.343, 22.574], [10.48, 5.878, 16.706], [1.208, 7.869, 22.387], [10.033, 0.187, 19.103], [1.207, 9.125, 23.969], [6.458, 6.461, 22.867], [6.456, 2.577, 24.328], [2.947, 0.202, 19.036], [1.084, 2.198, 14.092], [6.457, 9.106, 16.003], [4.709, 5.344, 22.57], [2.957, 7.831, 24.341], [8.882, 4.106, 17.901], [4.354, 7.843, 16.376], [6.862, 9.782, 13.588], [8.266, 6.619, 18.764], [1.685, 7.728, 15.977], [8.28, 7.329, 16.098], [2.26, 7.709, 12.922], [6.221, 0.469, 17.575], [1.121, 1.436, 18.832], [5.628, 2.727, 11.276], [8.385, 2.117, 11.422], [2.774, 5.512, 16.758], [2.911, 0.943, 14.906], [1.534, 1.715, 11.825], [4.639, 1.618, 16.036], [5.005, 3.916, 15.993], [2.571, -0.108, 16.948], [6.033, 8.626, 10.09], [8.301, 8.174, 14.044], [6.606, 1.802, 13.398]]}, "run_times": ["melt and quench of 2 cells with the learned potential PET-MAD, 64 runs (164 atoms): 2,941 to 5,178 s each on 4 vCPUs (AMD EPYC, Intel Xeon).", "r²SCAN relaxation in VASP, 128 runs (164 atoms): 1,108 to 4,688 s each on 16 vCPUs (AMD EPYC, Intel Xeon).", "HSE06 single point in VASP, 4 runs (164 atoms): 1,620 to 2,258 s each on 16 vCPUs (AMD EPYC, Intel Xeon)."]}